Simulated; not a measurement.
{"formula": "Sr3Ca2Al9", "space_group": "R-3m", "property": "Bader charges", "method": {"name": "r²SCAN, with Bader's analysis of the density", "program": "our DFT code", "known_error": "In our tests on over 100 crystals, our DFT code's and VASP's mean charges of an element differed by 0.01 e in the median, and by about 0.3 e at most, in perchlorates, where our DFT code's match a calculation with all the electrons."}, "notes": ["Sites are numbered by element in the order of the structure's list, and are given only where an element's atoms differ by 0.05 e or more.", "A Bader charge is not an oxidation state: in a salt it's usually smaller, and in an alloy it also counts how the atoms share the space.", "Our own script averages the atoms' charges, and gives any maximum of the density on a bond between two like atoms of a non-metal or metalloid to those atoms.", "Electrons between the atoms, as in an electride, count as an atom's unless the density has a maximum there."], "values": {"mean_charges_e": {"Sr": 1.24, "Ca": 1.29, "Al": -0.7}, "charges_of_unlike_sites_e": {"Sr1": 1.32, "Sr2": 1.19, "Al1": -0.51, "Al2": -1.02, "Al3": -0.62}, "mean_basin_volumes_Å3": {"Sr": 20.2, "Ca": 15.7, "Al": 27.2}}, "structure": {"cell": {"a": 5.783, "c": 34.896}, "sites": [["Sr", "3a", 0, 0, 0], ["Sr", "6c", 0, 0, 0.1835], ["Ca", "6c", 0, 0, 0.2823], ["Al", "3b", 0, 0, 0.5], ["Al", "6c", 0, 0, 0.373], ["Al", "18h", 0.1633, 0.8367, 0.0989]], "relaxed_in": "r²SCAN", "starting_structure": "a calculated one, made by putting other elements into a structure from the Materials Project or the Crystallography Open Database and relaxing it with the learned potential PET-OMat"}, "ground_state": {"method": "r²SCAN", "program": "our DFT code", "energy_above_hull_meV_per_atom": 15, "magnetic_order": "none"}, "run_times": {"this_property": ["Our DFT code, r²SCAN single point with Bader charges (14 atoms, 338 k-points): 11 s on 16 vCPUs (AMD EPYC)."]}}